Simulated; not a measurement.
{"formula": "NpP2O6F2", "space_group": "C2/m", "property": "magnetic ordering temperature, exchange couplings and magnons", "method": {"name": "r²SCAN+rVV10 fit to collinear orders' energies, with a classical Monte Carlo", "program": "The DFT code and UppASD 6.0.2", "known_error": "Our tests had too few crystals with such spins to give its error."}, "notes": ["The couplings are from the energies of collinear orders, with the relaxed crystal held. 14 runs were made, in cells of up to 44 atoms. The k-meshes have 16 to 36 points.", "The Curie–Weiss temperature is much rougher than an ordering temperature, and can have the wrong sign where couplings compete.", "With the same couplings, quantum spins S would have mean-field and Curie–Weiss temperatures (S + 1)/S times as large as these classical ones.", "The remaining notes are on the crystal's structure and ground state.", "A partly filled 5f shell has several states in r²SCAN, and a calculation can end in one that is up to 0.1 eV per atom above the lowest, with another gap and another ranking of the magnetic orders. An order of the 5f electrons can distort a crystal far more here than it really does: in our tests it strained a cubic one by 3.5%.", "The ground state's moments on neptunium are the spins alone, without the orbital moments that spin–orbit coupling brings. The real moments on neptunium, and their order, may be quite different, or they may vanish.", "r²SCAN puts the filled 5f levels of neptunium too high and the empty ones too low, so the real gap may be much wider than r²SCAN's, as it was by 1.5 to 2 eV in our tests of three dioxides.", "With spin–orbit coupling a gap in r²SCAN+rVV10 is usually too narrow, so it needn't be nearer the real one than the gap without.", "r²SCAN+rVV10 can choose the wrong magnetic order, or give one to a crystal that really has none."], "caution": "Some of these results are doubtful; see the notes after them.", "structure": {"cell": {"a": 9.867, "b": 5.745, "c": 5.333, "beta": 90.56}, "sites": [["Np", "2a", 0, 0, 0], ["P", "4i", 0.3259, 0, 0.3003], ["O", "4i", 0.173, 0, 0.2721], ["O", "8j", 0.1092, 0.2795, 0.7955], ["F", "4i", 0.3523, 0, 0.5881]], "relaxed_in": "r²SCAN+rVV10", "starting_structure": "a calculated one, made by putting other elements into a structure from the Materials Project or the Crystallography Open Database and relaxing it with the learned potential PET-OMat"}, "values": {"neel_temperature_K": null}, "ground_state": {"method": "r²SCAN+rVV10", "program": "dft", "energy_above_hull_meV_per_atom": 0, "magnetic_order": "antiferromagnetic"}, "notes_on_the_results": {"notes": ["Because of the f moments of Np, none of the figures below is given as a value.", "They are fitted to E = −Σ J e·e over pairs of unit vectors, so a positive J favours parallel spins. There are 5 couplings, out to 7.8 Å, which take in those of longer bonds. Of the couplings, 1 is too small to tell from none, and taken as none. The fit has no separate term for one bond within that reach, at 7.84 Å, so its coupling is either missing or taken in by others. The fit misses the energies by 0.00 meV per spin, where those energies span 0.51 meV per spin. The spins are Np 3.0 μB, by the orders' net moments. Spin–orbit coupling is left out, and the functional describes the f moments of Np badly, so what follows may be far from the truth.", "The chief couplings in meV, each with the first atom's number of such neighbours and how their spins lie: Np–Np 0.00 (2 at 5.33 Å, opposed), +0.13 (4 at 5.71 Å, parallel), −0.03 (2 at 5.75 Å, parallel), 0.00 (4 at 7.78 Å, opposed).", "All of one atom's couplings add up to: Np +0.45 meV. In such a sum each counts as positive where it favours this order.", "In the model this order is stable against every small turn, so no spiral, canting or other order lies lower.", "In a classical Monte Carlo (UppASD) it orders at 0.81 K, against 1.7 K in mean field. In one direction the order has next to no stiffness, so the Monte Carlo's figure depends much on the shape of the sample that was simulated, and isn't given as a value. The Curie–Weiss temperature is +1.7 K for these classical spins.", "Magnons, by UppASD's linear spin-wave theory without anisotropy: their band is 0.68 meV wide, and a softer mode lies below the long waves, so no speed is given for them.", "The remaining notes are on the crystal's structure and ground state.", "The crystal's relaxation began in space group P-3m1 with 11 atoms in the primitive cell, and didn't keep that symmetry."]}, "run_times": {"this_property": ["r²SCAN+rVV10 single point, 14 runs (spin-polarised): from 41 s (44 atoms, 18 k-points) to 8.8 min (44 atoms, 16 k-points) on 16 vCPUs, summing to 48 min.", "UppASD, classical Heisenberg Monte Carlo temperature scan with the model's ground state and spin waves (2 spins and 12 couplings per cell, supercells of some thousands of spins): 27 s on 16 vCPUs (AMD EPYC).", "Together these used 13 vCPU-hours."]}}